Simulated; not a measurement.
{"formula": "BeSe", "space_group": "F-43m", "property": "doping limits", "method": {"name": "r²SCAN supercells of the charged native defects, at one k-point, corrected for their size, and set against HSE06's band edges", "program": "VASP 6.6.1, with our DFT code for the band edges and the permittivity, and pydefect 0.10.1 for the correction", "known_error": "Where two crystals' limits differed by 0.75 eV or more, the one with the lower value had reached the higher measured carrier density in 26 of 26 p-type pairs, mostly against three oxides, and 36 of 47 n-type ones, and in wide gaps the limits can be too hopeful by 0.7 eV or more."}, "notes": ["The limits are from vacancies of Be and Se; interstitial Be and Se; the antisites Se on Be and Be on Se. Net charges are in brackets, with any spin. With its electrons paired, each is taken at its usual charges, or, if it has none, at growing charges of both signs, up to one that is too great for it, and beyond 4 only as far as its ions' full charges lead. Unpaired electrons are tried where one of those states has a level for them. A listed state needn't be the defect's stable one anywhere in the gap, and at a high charge may include carriers that the host traps beside it. The supercell has 54 atoms, and its images lie 11.0 Å apart. There, at one mean-value k-point, away from Γ, VASP relaxed 32 defect structures with PBEsol, and then, with r²SCAN, each defect's best at each charge that it held. A relaxation stops, often at its first step in the second functional, once it is predicted to gain under 4 meV more in the first or 8 meV in the second, and that gain is counted. One that runs out of steps may have up to 50 meV left. The size correction (after Kumagai and Oba) uses a static permittivity of 7.5.", "A limit is the Fermi level at which the first of these native defects costs nothing, and says nothing of whether a dopant dissolves or is shallow.", "The remaining notes are on the crystal's structure and ground state.", "The gap in r²SCAN is typically 20 to 30% too narrow, by our tests."], "values": {"host_band_gap_eV": 3.49, "p_type_limit_above_valence_band_eV": -0.7, "n_type_limit_below_conduction_band_eV": 0.38, "growth_for_these_limits": "the best for each doping"}, "structure": {"cell": {"a": 5.162}, "sites": [["Be", "4a", 0, 0, 0], ["Se", "4c", 0.25, 0.25, 0.25]], "relaxed_in": "r²SCAN", "starting_structure": "a calculated one from the Materials Project"}, "ground_state": {"method": "r²SCAN", "program": "our DFT code", "energy_above_hull_meV_per_atom": 0, "magnetic_order": "none"}, "notes_on_the_results": {"notes": ["Aligned by the mean electrostatic potential, HSE06's valence-band top lies 0.33 eV below r²SCAN's, and its conduction-band bottom 0.04 eV above r²SCAN's, whose gap is 3.12 eV with the supercell's settings. The chemical potentials are bounded by the crystal's competing phases, calculated in our DFT code with r²SCAN at 0 K. Any lower form of its own formula is ignored.", "p-type limit: −0.70 eV, counted from the valence-band top into the gap, and so inside the band. Only with the Fermi level there would interstitial Be (2+) and Se on Be (2+) cost nothing. This is in the growth that favours p-type doping most, with chemical potentials, counted from the elements at 0 K, of −1.81 eV for Be and −0.06 eV for Se.", "In that growth, with the Fermi level at the valence-band top, the formation energies, in the order in which the donors would pin it, are 1.41 eV for interstitial Be (2+), 1.41 eV for Se on Be (2+), 1.56 eV for the Se vacancy (2+), 5.34 eV for Be on Se (4+), 5.22 eV for Be on Se (3+, spin 1/2), 1.78 eV for Se on Be (+, spin 1/2), 5.22 eV for Be on Se (2+), 3.27 eV for the Se vacancy (+, spin 1/2), 3.77 eV for interstitial Be (+, spin 1/2) and 6.67 eV for Be on Se (+, spin 1/2). Where a defect costs more at a greater charge, by these energies it never takes that charge with the Fermi level in the gap. Interstitial Be (2+) has 4 Se at 2.22 Å and 1 Be at 2.69 Å.", "n-type limit: 0.38 eV, counted from the conduction-band bottom into the gap. With the Fermi level there, the Be vacancy (2−) costs nothing. This is in the growth that favours n-type doping most, with chemical potentials, counted from the elements at 0 K, of 0.00 eV for Be and −1.88 eV for Se, in equilibrium with elemental Be.", "In that growth, with the Fermi level at the conduction-band bottom, the formation energies, in the order in which the acceptors would pin it, are −0.77 eV for the Be vacancy (2−), 1.25 eV for the Be vacancy (−, spin 1/2), 4.05 eV for the Se vacancy (3−, spin 1/2), 3.33 eV for the Se vacancy (2−), 6.87 eV for Be on Se (4−), 5.16 eV for Be on Se (3−, spin 1/2), 4.05 eV for Be on Se (2−), 6.49 eV for interstitial Se (2−), 3.42 eV for the Se vacancy (−, spin 1/2), 4.00 eV for Be on Se (−, spin 1/2) and 7.21 eV for interstitial Se (−, spin 1/2). Where a defect costs more at a greater charge, by these energies it never takes that charge with the Fermi level in the gap. Around the Be vacancy (2−), its 4 nearest Se (at first 2.24 Å away) move by under 0.05 Å on average.", "HSE06 often falls short in a gap this wide. DD-RSH-CAM, a hybrid whose exact exchange follows the crystal's screening in r²SCAN, puts the band edges 4.0 eV apart, by our DFT code and without spin–orbit coupling. With its edges in place of HSE06's, the same defects would give a p-type limit of −0.49 eV and an n-type limit of 0.64 eV. In our tests on four oxides and nitrides, published n-type limits lay within about 0.2 eV of DD-RSH-CAM's, and three p-type ones between the two hybrids'.", "Se on Be (4+) and Se on Be (3+) are left out, since each doesn't hold that charge here, and takes electrons from the valence band or from distant atoms. Whether a defect holds a charge was tested only in PBEsol or r²SCAN, so a state that is left out might be held with the Fermi level between r²SCAN's band edge and HSE06's. The p-type limit lies beyond r²SCAN's own band edge, so such a state could pin the Fermi level sooner. Far inside a band, a charge state that wasn't calculated can form first. So may one that the defect doesn't hold at the band's edge. Such a limit can therefore be too hopeful, by up to about 1 eV."]}, "run_times": {"this_property": ["Our DFT code, r²SCAN single point (2 atoms, 7×7×7 k-mesh): 6 s on 4 vCPUs (Intel Xeon).", "Our DFT code, HSE06 single point with band energies (2 atoms, 5×5×5 k-mesh, bands at 2 k-points): 7 s on 16 vCPUs (Intel Xeon).", "Our DFT code, r²SCAN single point with band energies (2 atoms, 8×8×8 k-mesh, bands at 4 k-points): 5 s on 4 vCPUs (Intel Xeon).", "Our DFT code, r²SCAN DFPT Γ-point phonons, permittivity and Born charges with their ground state (2 atoms, 7×7×7 k-mesh, 7×7×7 k-mesh for the density and further k-points of its own for the field's response): 4 s on 4 vCPUs (AMD EPYC).", "pydefect, finite-size charge corrections, 53 runs: 1 to 3 s each on 4 vCPUs, summing to 1.8 min.", "Our DFT code, r²SCAN DFPT permittivity and Born charges with their ground state (2 atoms, 7×7×7 k-mesh, 7×7×7 k-mesh for the density and further k-points of its own for the field's response): 6 s on 4 vCPUs (Intel Xeon 6975P-C).", "Our DFT code, RPA@r²SCAN dielectric matrix at one q-point with its ground state (2 atoms, 16 k-points, 309 empty bands, 150 eV screening cutoff): 3 s on 4 vCPUs (Intel Xeon).", "Our DFT code, DD-RSH-CAM single point (2 atoms, 5×5×5 k-mesh): 3 s on 16 vCPUs (AMD EPYC).", "Our DFT code, DD-RSH-CAM's screened stand-in single point with band energies (2 atoms, 5×5×5 k-mesh, bands at 2 k-points): 6 s on 16 vCPUs (AMD EPYC).", "Its runs, timed or not, include those on the perfect crystal, and any on an element, but not those behind its hull of competing phases."]}}